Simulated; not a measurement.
{"formula": "CrVO2Cl2", "space_group": "Pmm2", "property": "orbital make-up of the electronic states", "method": {"name": "r²SCAN+U+rVV10 (U = 1 eV on Cr and 1 eV on V), with Löwdin's projections of the states", "program": "our DFT code", "known_error": "In our tests on eleven compounds of Cr to Ni, VASP's U, which acts on other orbitals than our DFT code's, gave the d states 1 to 9 points more of the valence edge, in one made the lowest empty state another band's, and moved the d states' centre up by up to 0.4 eV and the anion's p down by up to 0.6 in the five where those were compared, while another choice of orbitals often changes a share by 10 to 60% of itself."}, "notes": ["Our DFT code projects the states on free atoms' orbitals, made orthogonal by Löwdin's method, and our own script averages over energy, so counts and shares are approximate.", "A shell's centre is the mean energy of the middle 80% of its filled states, over all its element's atoms, and its marks are the means around their 10% and 90% points. Its count includes its share of the bonds, so a formally empty shell has one too.", "What a shell has below the lowest energy that is counted, as in the 2s bands of N, O and F, is left out, so its count can be short.", "Energies are from the valence-band top, and states are counted down to −12 eV. A shell may have gaps between its marks, so its centre is a mean and needn't be a level. Weight in a distant band can pull a mark far out, and the centre too.", "The U lowers the filled states of the shell that it acts on and raises the empty ones, so these figures depend on its size.", "The shares of the highest filled and the lowest empty state are means over any states that are degenerate with them. Those within 0.3 eV can differ, since a flatter band nearby can outweigh that state.", "The rest of the states lies in shells that aren't named, such as most elements' outer s, or in no orbital, as between the atoms. Most metals' empty p shells aren't projected on, so their neighbours' counts and shares take in part of that weight.", "The remaining notes are on the crystal's structure and ground state.", "In our tests on oxides, the gap in r²SCAN with a U missed measured ones by 0.5 eV on average, and was about as often too wide as too narrow.", "r²SCAN+U+rVV10 can choose the wrong magnetic order, or give one to a crystal that really has none."], "caution": "The crystal's structure or ground state is in some doubt; see the notes after the results.", "values": {"filled_shells": {"Cr 3d": {"electrons_per_atom": 4.1, "centre_eV": -2.75, "lower_mark_eV": -5.6, "upper_mark_eV": -0.8}, "V 3d": {"electrons_per_atom": 3.1, "centre_eV": -2.13, "lower_mark_eV": -5.5, "upper_mark_eV": -0.1}, "O 2p": {"electrons_per_atom": 5.0, "centre_eV": -4.28, "lower_mark_eV": -6.1, "upper_mark_eV": -1.9}, "Cl 3p": {"electrons_per_atom": 5.4, "centre_eV": -3.09, "lower_mark_eV": -4.7, "upper_mark_eV": -1.8}}, "shares_within_0.3_eV_of_the_valence_band_top_percent": {"V 3d": 68, "O 2p": 14, "Cl 3p": 11, "Cr 3d": 5, "the rest": 2}, "shares_within_0.3_eV_of_the_conduction_band_bottom_percent": {"V 3d": 84, "Cr 3d": 5, "O 2p": 5, "Cl 3p": 4, "the rest": 2}, "shares_of_the_highest_filled_state_percent": {"V 3d": 60, "O 2p": 18, "Cl 3p": 13, "Cr 3d": 7, "the rest": 2}, "shares_of_the_lowest_empty_state_percent": {"V 3d": 82, "Cr 3d": 9, "Cl 3p": 4, "O 2p": 3, "the rest": 2}, "other_spins_edge_below_the_valence_band_top_eV": 0.05, "other_spins_edge_above_the_conduction_band_bottom_eV": 0.04, "top_and_bottom_have_opposite_spins": false}, "structure": {"cell": {"a": 3.241, "b": 3.821, "c": 7.796}, "sites": [["Cr", "1a", 0, 0, 0], ["V", "1d", 0.5, 0.5, 0.2243], ["O", "1b", 0, 0.5, 0.0573], ["O", "1c", 0.5, 0, 0.1591], ["Cl", "1b", 0, 0.5, 0.4451], ["Cl", "1c", 0.5, 0, 0.7851]], "relaxed_in": "r²SCAN+U+rVV10 (U = 1 eV on Cr and 1 eV on V)", "starting_structure": "a calculated one from the Open Quantum Materials Database"}, "ground_state": {"method": "r²SCAN+U+rVV10", "program": "our DFT code", "energy_above_hull_meV_per_atom": 20, "magnetic_order": "ferrimagnetic"}, "notes_on_the_results": {"notes": ["The remaining notes are on the crystal's structure and ground state.", "The electrons with a U may settle in several states, and this is the lowest that a search found in this cell."]}, "run_times": {"this_property": ["Our DFT code, r²SCAN+U+rVV10 single point with density of states (24 atoms, 4×4×4 k-mesh, 504-point k-mesh for the density of states, spin-polarised): 4.1 min on 16 vCPUs (Intel Xeon)."]}}